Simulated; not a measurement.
{"formula": "Mn2GaSe4", "space_group": "Fd-3m", "property": "optical response and colour of a metal", "method": {"name": "r²SCAN", "program": "dft", "known_error": "In our tests on 21 metals, its reflectance near 633 nm missed the measured one by 4 percentage points in the median, but by 19 to 28 in copper, TiN and AuAl₂, and in an earlier test by 38 in VN."}, "notes": ["The spectrum is that of independent particles, without local fields or spin–orbit coupling. The free electrons' damping isn't calculated, but taken as 0.1 eV. The transitions between bands are smeared by 0.1 eV, and their lifetimes, which would smooth peaks and dips, are left out.", "A reflectance is a flat surface's at normal incidence, and the colour is that of its mirror reflection in daylight. They and ε are means over polarisations. The film is free-standing and has that mean ε, and the sunlight is AM1.5G. The sphere is far smaller than the wavelength, and a value for a range is a mean over photon energy. The dip is the lowest clear local minimum from 390 to 750 nm, and its place is only rough.", "These are the figures of the magnetic order that is given, and can change much with that order. The plasma energy and colour can be far off if the moments are false.", "The lowest plasmon is taken as the first energy at which ε₁ rises through zero with an ε₂ under 2, or under 5 if that zero is sharp. The strongest peak of energy loss can lie far higher. Over 8 eV ε₁ often grazes zero, so the plasmon can be many eV wide, and another zero could have counted. Its energy hasn't been tested against measurement.", "The remaining notes are on the crystal's structure and ground state.", "Without a U, r²SCAN can turn an insulating sulfide or selenide with moments into a metal, as r²SCAN did GaV₄S₈ in our tests, though most such metals had no gap in HSE06 either.", "r²SCAN can give a metal moments that are too large, or that the real one lacks, and can choose the wrong order."], "values": {"unscreened_plasma_energy_of_free_electrons_eV": 2.01, "lowest_plasmon_eV": 17.66, "interband_onset_eV": null, "reflectance_percent": {"450 nm": 29, "550 nm": 24, "633 nm": 18, "650 nm": 17}, "permittivity_at_633_nm": {"ε1": 5.2, "ε2": 2.6}, "dip_in_reflectance": {"wavelength_nm": 670, "reflectance_percent": 17}, "interband_ε2": {"0.5 eV": 21, "0.75 eV": 13, "1 eV": 8.5, "1.25 eV": 7.1, "1.5 eV": 5.1, "2 eV": 2.5, "3 eV": 8.4, "5 eV": 7.8}, "colour_CIELAB": {"L*": 56, "a*": -4, "b*": -9, "C*": 10}, "sunlight_absorbed_by_an_opaque_piece_percent": 69, "daylight_through_a_10_nm_film_percent": 65, "absorption_of_a_small_sphere_in_water_um2_per_um3": {"400 to 700 nm": 9.2, "700 to 1350 nm": 12}, "mean_interband_ε2_from_800_to_2500_nm": 10}, "structure": {"origin_choice": 2, "cell": {"a": 10.759}, "sites": [["Mn", "16c", 0, 0, 0], ["Ga", "8b", 0.375, 0.375, 0.375], ["Se", "32e", 0.2439, 0.2439, 0.2439]], "relaxed_in": "r²SCAN", "starting_structure": "a calculated one from the Alexandria database"}, "ground_state": {"method": "r²SCAN", "program": "dft", "energy_above_hull_meV_per_atom": 35, "magnetic_order": "ferromagnetic"}, "notes_on_the_results": {"notes": ["The mean ε₁ first rises through zero at 1.04 eV, but with an ε₂ of 8.3 that is too damped to count as a plasmon. The lowest zero that is sharp, or has little loss, is the plasmon at 17.66 eV.", "Up to 8 eV, the mean ε₂ of the transitions between bands has local peaks of 8.4 at 3.0 eV and 8.6 at 4.1 eV. It is already over 1 at 0.3 eV, the lowest energy that is looked at, so no onset is given. A clear window, in which it stays under 1 just above the plasmon, is looked for only where the plasmon lies under 5 eV.", "Between 0.5 and 5 eV, a small sphere of it in water absorbs with its most prominent peak at 1.38 eV, where its cross-section for each volume is 14 μm² per μm³ and ε is 1.8 + 6.1i. By 5 eV that cross-section has risen further, to 43. The sphere's plasmon needs ε₁ near −3.5 and a small ε₂."]}, "run_times": {"this_property": ["r²SCAN single point with independent-particle optics (14 atoms, 7×7×7 k-mesh, 225 bands, k·p interpolation between the k-points, spin-polarised): 43 s on 16 vCPUs (AMD EPYC)."]}}